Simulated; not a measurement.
{"formula": "Mg14CoMnO16", "space_group": "Pmmm", "property": "relaxed structure and formation energy", "method": {"name": "r²SCAN+U (U = 2.3 eV on Co and 1.7 eV on Mn)", "program": "dft", "known_error": "On oxides and halides with a U in our tests, it missed measured formation enthalpies by 0.03 eV per atom and volumes by 1% on average. Its competing phases and elements may have used any of our builds. Put on one zero, their energies agreed within 0.13 meV per atom in nine of ten, but about one magnetic run in fifty ended in another state."}, "notes": ["A learned potential took the relaxation's first steps, and DFT finished it. No distortion of lower symmetry was looked for, except any that an order of spins or orbitals brings, so the crystal may be unstable against one.", "The hull is built from a list of measured and predicted phases of these elements, in the same method. Most of those were relaxed by a learned potential and then loosely by DFT, which in a few left the potential's cell as it was.", "The energies of the metals with a U, and of O₂, F₂ and Cl₂, each have a shift that is fitted to measured formation enthalpies.", "A label such as Mg1 counts that element's sites, in the structure's order.", "The formation energy is relative to hcp Mg, Co's fitted energy, Mn's fitted energy and O₂'s fitted energy.", "The relaxed crystal is itself among the listed phases, one from the Materials Project.", "In our tests on oxides, the gap in r²SCAN with a U missed measured ones by 0.5 eV on average, and was about as often too wide as too narrow.", "r²SCAN+U can choose the wrong magnetic order, or give one to a crystal that really has none."], "caution": "Some of these results are doubtful; see the notes after them.", "structure": {"cell": {"a": 4.226, "b": 8.458, "c": 8.45}, "sites": [["Mg", "1a", 0, 0, 0], ["Mg", "1c", 0, 0, 0.5], ["Mg", "2o", 0.5, 0.2501, 0], ["Mg", "2p", 0.5, 0.248, 0.5], ["Mg", "2s", 0.5, 0, 0.2496], ["Mg", "2t", 0.5, 0.5, 0.2477], ["Mg", "4u", 0, 0.2489, 0.2486], ["Co", "1e", 0, 0.5, 0], ["Mn", "1g", 0, 0.5, 0.5], ["O", "1b", 0.5, 0, 0], ["O", "1d", 0.5, 0, 0.5], ["O", "1f", 0.5, 0.5, 0], ["O", "1h", 0.5, 0.5, 0.5], ["O", "2m", 0, 0.2454, 0], ["O", "2n", 0, 0.2427, 0.5], ["O", "2q", 0, 0, 0.2493], ["O", "2r", 0, 0.5, 0.2456], ["O", "4v", 0.5, 0.2509, 0.25]], "relaxed_in": "r²SCAN+U (U = 2.3 eV on Co and 1.7 eV on Mn)", "before_relaxation": {"source": "a calculated one from the Materials Project", "space_group": "Pmmm", "cell": {"a": 4.284, "b": 8.545, "c": 8.569}, "sites": [["Mg", "1a", 0, 0, 0], ["Mg", "1c", 0, 0, 0.5], ["Mg", "2o", 0.5, 0.251, 0], ["Mg", "2p", 0.5, 0.2483, 0.5], ["Mg", "2s", 0.5, 0, 0.25], ["Mg", "2t", 0.5, 0.5, 0.2469], ["Mg", "4u", 0, 0.2497, 0.249], ["Co", "1e", 0, 0.5, 0], ["Mn", "1g", 0, 0.5, 0.5], ["O", "1b", 0.5, 0, 0], ["O", "1d", 0.5, 0, 0.5], ["O", "1f", 0.5, 0.5, 0], ["O", "1h", 0.5, 0.5, 0.5], ["O", "2m", 0, 0.2479, 0], ["O", "2n", 0, 0.2426, 0.5], ["O", "2q", 0, 0, 0.2489], ["O", "2r", 0, 0.5, 0.2457], ["O", "4v", 0.5, 0.2507, 0.2499]]}}, "values": {"formation_energy_eV_per_atom": -2.86, "energy_above_hull_meV_per_atom": 8, "band_gap_eV": 2.44, "density_g_per_cm3": 3.9, "volume_Å3_per_atom": 9.44, "magnetic_order": "antiferromagnetic", "kind_of_order_is_decided_in_this_method": true, "net_moment_μB_per_formula_unit": 0.0, "dimensions_of_bonding": 3, "is_polar": false, "nearest_neighbours_Å": {"Mg–O": 2.05, "Co–O": 2.08, "Mn–O": 2.11}, "neighbours": {"Mg1, Mg2, Mg3, Mg4, Mg5, Mg6 and Mg7": "6 O at 2.05 to 2.13 Å [MgO₆ octahedron]", "Co": "6 O (2 at 2.08, 2 at 2.11 and 2 at 2.15 Å) [CoO₆ octahedron]", "Mn": "6 O (2 at 2.11, 2 at 2.15 and 2 at 2.18 Å) [MnO₆ octahedron]", "O1, O2, O7 and O9": "6 Mg at 2.10 to 2.12 Å", "O3": "4 Mg (2 at 2.09 and 2 at 2.11 Å) and 2 Co at 2.11 Å", "O4": "2 Mn at 2.11 Å and 4 Mg at 2.13 Å", "O5": "5 Mg (1 at 2.08, 2 at 2.10 and 2 at 2.11 Å) and 1 Co at 2.15 Å", "O6": "5 Mg (1 at 2.05, 2 at 2.11 and 2 at 2.12 Å) and 1 Mn at 2.18 Å", "O8": "1 Co at 2.08 Å, 4 Mg (2 at 2.11 and 2 at 2.12 Å) and 1 Mn at 2.15 Å"}, "shortest_distances_of_other_pairs_Å": {"Mg–Co": 2.97, "Mg–Mg": 2.97, "Mg–Mn": 3.0}, "lowest_mixture_of_other_formulas": [{"formula": "MgO", "space_group": "Fm-3m", "share_of_atoms": 0.75, "formation_energy_eV_per_atom": -3.047, "structure_is_from": "the Materials Project"}, {"formula": "Mg3CoO4", "space_group": "Pm-3m", "share_of_atoms": 0.167, "formation_energy_eV_per_atom": -2.597, "structure_is_from": "the Materials Project"}, {"formula": "Mn3O4", "space_group": "I4_1/amd", "share_of_atoms": 0.073, "formation_energy_eV_per_atom": -2.061}, {"formula": "Co", "share_of_atoms": 0.01}], "energy_above_that_mixture_meV_per_atom": 8}, "notes_on_the_results": {"notes": ["Through its 6 O, each Mg shares edges with 8 to 12 Mg, 0 to 2 Co and 0 to 2 Mn, and corners with 4 to 6 Mg (Mg–O–Mg 177 to 180°), 0 to 2 Co and 0 to 2 Mn. Through its 6 O, Co shares edges with 12 Mg, and corners with 2 Mg, 2 Co (Co–O–Co 180°) and 2 Mn. Through its 6 O, Mn shares edges with 12 Mg, and corners with 2 Mg, 2 Co and 2 Mn (Mn–O–Mn 180°).", "Another structure of this formula, one from the Materials Project in space group P4/mmm, lies 1 meV per atom above the crystal, which counts as a tie, and has nearly the same volume.", "The lowest calculated mixture of competing phases rests on the fitted energy of Co, with which that metal's compounds are usually off by 0.1 eV for each of its atoms, and seldom by over 0.3. Alloys and other metal-rich compounds of Co are left out in r²SCAN+U, and one of them might lower the mixture.", "Occupations of the d shells' natural orbitals, out of 1 for each spin, with U = 2.3 eV on Co and 1.7 eV on Mn: Co, majority 1.00 × 4, 0.99 and minority 0.99 × 2, 0.16, 0.12, 0.05; Mn, majority 1.00 × 3, 0.99 × 2 and minority 0.12, 0.11, 0.04 × 3.", "The electrons with a U may settle in several states, and this is the lowest that a search found in this cell. The orbitals with a U have less symmetry than the starting structure, and the atoms were free to follow.", "Whether the band gap is direct is left open, since the calculated cell, of 64 atoms, is nearly 32 copies of a smaller one, whose bands it folds together."]}, "run_times": {"relaxation_and_ground_state": ["The learned potential PET-OMat, first guess at the structure, which DFT may not use (32 atoms): 7 s on 4 vCPUs (Intel Xeon).", "r²SCAN+U single point (32 atoms, 32 k-points, spin-polarised): 52 s on 4 vCPUs (AMD EPYC).", "r²SCAN+U search for the lowest filling of the orbitals, 2 runs (32 atoms, 8 k-points, spin-polarised, light settings): 10 to 11 min each on 4 vCPUs (AMD EPYC).", "r²SCAN+U search for the lowest filling of the orbitals (64 atoms, 4 k-points, spin-polarised, light settings): 23 s on 16 vCPUs (AMD EPYC).", "r²SCAN+U single point (32 atoms, 32 k-points, spin-polarised): 50 s on 4 vCPUs (AMD EPYC).", "r²SCAN+U single point, 20 runs (spin-polarised): from 10 s (32 atoms, 24 k-points, light settings) to 50 s (128 atoms, 8 k-points, light settings) on 16 vCPUs (AMD EPYC), summing to 7.3 min.", "r²SCAN+U relaxation, 6 runs (spin-polarised): from 39 s (32 atoms, 32 k-points, 5 steps) to 2.1 min (64 atoms, 90 k-points, 2 steps) on 16 vCPUs (AMD EPYC), summing to 6.6 min.", "r²SCAN+U single point with band energies, 2 runs (64 atoms, 90 k-points, spin-polarised): 2.0 min (bands at 38 k-points) and 2.3 min (bands at 79 k-points) on 16 vCPUs (AMD EPYC).", "Together these used 6.5 vCPU-hours."]}}